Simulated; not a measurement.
{"formula": "Ti2Rh2SbAs", "space_group": "Pm", "property": "point defect", "of": {"defect": "C on As's site", "site": ["As", "1a", 0.2455, 0, 0.2447]}, "method": {"name": "DD-RSH-CAM supercell at one k-point, with the atoms held where r²SCAN left them after a search in PBEsol, and corrected for its size", "program": "Our DFT code for the hybrid's energies, with VASP 6.6.1 for the search and the defect's orbitals, our DFT code for the band gap and the permittivities, and pydefect 0.10.1 for the correction", "known_error": "Four deep acceptors' levels were 0.4 to 1.2 eV deeper than measured. Those checks against measurement, and any on this hybrid's levels in the notes, took its energies from VASP, and weren't repeated with our DFT code's, which are used here."}, "notes": ["Only the nearest neighbours are listed, so longer bonds may be left out."], "caution": "Some of these results are doubtful; see the notes after them.", "values": {"host_band_gap_eV": 1.35, "stable_charges": [1, 0, -1], "transition_levels": [{"charges": "+1/0", "above_valence_band_eV": 0.08, "below_conduction_band_eV": 1.27}, {"charges": "0/-1", "above_valence_band_eV": 0.17, "below_conduction_band_eV": 1.19}]}, "structure": {"cell": {"a": 10.365, "b": 4.228, "c": 10.377, "beta": 109.5}, "sites": [["Ti", "1a", 0, 0, 0], ["Ti", "1a", 0.242, 0, 0.7521], ["Ti", "1a", 0.4932, 0, 0.4865], ["Ti", "1a", 0.7484, 0, 0.2462], ["Ti", "1b", 0.1203, 0.5, 0.363], ["Ti", "1b", 0.3678, 0.5, 0.1224], ["Ti", "1b", 0.6268, 0.5, 0.8768], ["Ti", "1b", 0.8684, 0.5, 0.6208], ["Rh", "1a", 0.2417, 0, 0.9986], ["Rh", "1a", 0.4967, 0, 0.7472], ["Rh", "1a", 0.7386, 0, 0.4892], ["Rh", "1a", 0.9984, 0, 0.2416], ["Rh", "1b", 0.1186, 0.5, 0.6287], ["Rh", "1b", 0.3684, 0.5, 0.3623], ["Rh", "1b", 0.6286, 0.5, 0.1279], ["Rh", "1b", 0.8779, 0.5, 0.8781], ["Sb", "1a", 0.4963, 0, 0.9988], ["Sb", "1a", 0.7474, 0, 0.7461], ["Sb", "1a", 0.9955, 0, 0.4949], ["Sb", "1b", 0.3691, 0.5, 0.6189], ["As", "1a", 0.2455, 0, 0.2447], ["As", "1b", 0.1212, 0.5, 0.8745], ["As", "1b", 0.6196, 0.5, 0.3692], ["As", "1b", 0.8733, 0.5, 0.1222]], "relaxed_in": "r²SCAN", "starting_structure": "a calculated one from the Open Quantum Materials Database"}, "ground_state": {"method": "r²SCAN", "program": "our DFT code", "energy_above_hull_meV_per_atom": 18, "magnetic_order": "none"}, "notes_on_the_results": {"notes": ["Charges from +1 to −1 were calculated, in a supercell of 72 atoms whose images lie 10.4 Å apart. There, at one mean-value k-point, away from Γ, VASP relaxed eleven defect structures with PBEsol, and then, with r²SCAN, the best at each charge that the defect held. A relaxation stops, often at its first step in the second functional, once it is predicted to gain under 4 meV more in the first or 8 meV in the second, and that gain is counted. One that runs out of steps may have up to 50 meV left. The size correction (after Kumagai and Oba) uses a static permittivity of 25 to 26 by axis. Of three sites it is on the one that is lowest at a charge of −1, by 0.16 and 0.18 eV in PBEsol. Its other charges were started only there, and on another site its levels may differ. Of the four sites that As has, only three were calculated.", "VASP then ran DD-RSH-CAM on three of the defect's structures and on the perfect cell, with the atoms held. Those are the states that were stable in r²SCAN or might become so, and the hybrid hasn't tested any other charge. The valence-band top is the perfect cell's highest level, moved by r²SCAN's step from its k-point to the true top, and the gap of 1.4 eV is DD-RSH-CAM's by our DFT code. These values leave out spin–orbit coupling, which narrows the ground state's gap by 0.04 eV. DD-RSH-CAM's share of exact exchange falls from 100% at short range to 6% at long range, which is the inverse of the crystal's electronic permittivity, and is half way between at 0.3 Å. Where a band edge is made of d levels whose shell isn't full, DD-RSH-CAM's gap can be far too wide: by 1 to 3 eV in the monoxides from MnO to NiO (Liu et al., 2020, J. Phys.: Condens. Matter 32, 015502). In our tests it is 0.7 eV too wide in TiO₂, whose shell is empty, and in LiCoO₂, whose cobalt has no moment, it is 6.5 eV where HSE06 gives 4.2. Our DFT code then ran each of VASP's DD-RSH-CAM supercells again, with its own PAW files, starting from VASP's spins, and sought no other spin. The hybrid's energies and forces, the potentials for its size corrections and the perfect cell's levels are all our DFT code's. VASP's runs give only the shapes and heights of the defect's orbitals, which decide whether a state counts, and the atoms' shares of the spin.", "As the Fermi level rises through the gap, the defect's charge goes from +1 to 0, then −1. (+1/0) lies 0.08 eV above the valence-band top and 1.27 eV below the conduction-band bottom. (0/−1) lies 0.17 eV above the valence-band top and 1.19 eV below the conduction-band bottom.", "Counting from the valence-band top, the study from r²SCAN's energies, in HSE06's gap of 1.5 eV, has (+1/−1) at 0.21 eV. That puts (+1/−1) 1.28 eV below HSE06's conduction-band bottom.", "At a charge of −1, it has 4 Rh at 2.42 to 2.50 Å and 6 Ti at 2.83 to 2.87 Å, where As had 4 Rh at 2.55 Å and 6 Ti at 2.93 to 2.96 Å. At a charge of 0, with one unpaired electron and 68% of the atoms' spin on four Ti, it has 3 Rh at 2.22 to 2.28 Å and 3 Ti at 2.53 to 2.60 Å, where As had 4 Rh at 2.55 Å and 6 Ti at 2.93 to 2.96 Å (of which 3 Ti are now 3.33 to 3.38 Å away and 1 Rh is now 3.30 Å away), and lies 0.6 Å off the site. At a charge of +1, it has 3 Rh at 2.17 to 2.25 Å and 3 Ti at 2.50 to 2.60 Å, where As had 4 Rh at 2.55 Å and 6 Ti at 2.93 to 2.96 Å (of which 3 Ti are now 3.40 to 3.50 Å away and 1 Rh is now 3.35 Å away), and lies 0.7 Å off the site.", "The charge 0 is stable by only 0.05 eV, which is within this method's error, so it may not be stable at all. The level (+1/0) lies so near the valence-band top that the charge +1 may not be stable.", "The remaining notes are on the crystal's structure and ground state.", "Without spin–orbit coupling, a narrow gap in r²SCAN of a compound of Sb, Te, Hg or Tl can be too wide as well as too narrow."]}, "run_times": {"this_property": ["Our DFT code, r²SCAN DFPT permittivity and Born charges with their ground state (24 atoms, 60 k-points, further k-points of its own for the field's response): 6.3 min on 16 vCPUs (Intel Xeon).", "Our DFT code, RPA@r²SCAN dielectric matrix at one q-point with its ground state (24 atoms, 2 k-points, 1,788 empty bands, 150 eV screening cutoff): 80 s on 16 vCPUs (Intel Xeon).", "Our DFT code, DD-RSH-CAM single point (24 atoms, 48 k-points): 6.1 min on 32 vCPUs (Intel Xeon).", "Our DFT code, DD-RSH-CAM's screened stand-in single point with band energies (24 atoms, 48 k-points, bands at 3 k-points): 8.3 min on 32 vCPUs (Intel Xeon).", "Our DFT code, r²SCAN single point (24 atoms, 24 k-points): 48 s on 4 vCPUs (Intel Xeon).", "Our DFT code, HSE06 single point with band energies (24 atoms, 48 k-points, bands at 3 k-points): 10 min on 32 vCPUs (Intel Xeon).", "Our DFT code, r²SCAN single point with band energies (24 atoms, 48 k-points, bands at 4 k-points): 10 s on 16 vCPUs (AMD EPYC).", "Our DFT code, r²SCAN DFPT Γ-point phonons, permittivity and Born charges with their ground state (24 atoms, 60 k-points, further k-points of its own for the field's response): 14 min on 16 vCPUs (Intel Xeon).", "pydefect, finite-size charge corrections, 14 runs: 2 to 3 s each on 4 vCPUs, summing to 30 s.", "Our DFT code, DD-RSH-CAM single point of a supercell, 4 runs (72 atoms, 1 k-point): from 3.4 min to 22 min (spin-polarised) on 4 vCPUs (Intel Xeon), summing to 53 min.", "Its runs, timed or not, include those on the perfect crystal, and the semilocal search for the defect's structures."]}}